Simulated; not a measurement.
{"material": "amorphous Zr₀.₉Sr₀.₁O₁.₉ on monolayer MoTe₂", "family": "amorphous insulators on monolayer channels", "design": {"channel": "MoTe2", "host": "Zr", "guest": "Sr", "share": 0.1, "nitrogen": 0}, "what": "one cell of amorphous Zr₀.₉Sr₀.₁O₁.₉", "formula": "Sr3Zr31O65", "method": "Quenched from the melt with the learned potential PET-MAD, which also gave the vibrations, and relaxed with its cell in r²SCAN (our DFT code). The gap with vibrations is from one snapshot, so its difference from the gap at rest is noisy. A gap is at Γ. It passes over one filled level for every 20 anions, and up to as many empty ones that are spread over fewer than ten atoms. The optical permittivity is from r²SCAN in VASP.", "check_against_measurements": {"summary": "This method failed its check, against 20 barriers for holes by photoemission on MoS₂ and WS₂ of one or more layers. A change of insulator was 1.31 eV off (root mean square), where 0.5 was allowed and predicting no change gives 1.28. The values were 1.0 eV off, and the worst, one each of TiO₂ and ZnO, 2.5 eV. Three changes of channel on silica were 0.95 eV off, against 0.57. Six conduction edges by internal photoemission were from 0.4 eV too low to 1.4 eV too high. These figures are from before hydrogen was tethered to the anions in the melt. The channel's gap, which the barrier for electrons subtracts, is unchecked, as are the density, the permittivity and the bonds.", "properties": {}}, "caveats": ["By our own rule, a cell is partly crystallised if its cations' strongest Bragg peak is over half a perfect crystal's. Glassy ones have 0.15 to 0.4 of it, and some lie between.", "The hybrid's gaps of these glasses can miss those of real films by about 2 eV either way. Silica's is 9.9 eV against a measured 8.9 (Afanas'ev and Stesmans, 2000)."], "quench_ps": 13.8, "partly_crystallised": false, "density_g_cm3": 5.106, "optical_permittivity_zz": 4.316, "gap_ev": {"r2scan": 4.232, "hse06": 5.309, "dielectric_dependent_pbe0": 5.901, "dielectric_dependent_pbe0_with_vibrations": 5.591}, "cations": {"Sr": {"anions_around": 7.0, "median_bond_angstrom": 2.712}, "Zr": {"anions_around": 6.323, "median_bond_angstrom": 2.119}}, "largest_force_left_ev_angstrom": 0.044, "structure_from_learned_potential": {"lattice_angstrom": [[11.074, 0.0, 0.0], [0.0, 11.074, 0.0], [0.0, 0.0, 11.074]], "sites_fractional": [["O", 0.8698, 0.1165, 0.009], ["Zr", 0.3753, 0.1226, 0.6503], ["O", 0.5112, 0.4549, 0.7188], ["O", 0.3263, 0.1374, 0.4816], ["Zr", 0.5834, 0.5745, 0.5769], ["Zr", 0.1561, 0.6598, 0.1829], ["O", 0.0697, 0.1839, 0.5417], ["Zr", 0.8931, 0.672, 0.6618], ["O", 0.3956, 0.3739, 0.1292], ["O", 0.8345, 0.8262, 0.7291], ["Zr", 0.9699, 0.5493, 0.0061], ["O", 0.2982, 0.9342, 0.6118], ["O", 0.4723, 0.8468, 0.1571], ["O", 0.2239, 0.1034, 0.7516], ["O", 0.2262, 0.9873, 0.0118], ["Zr", 0.1905, 0.3051, 0.4836], ["Zr", 0.2511, 0.645, 0.472], ["Zr", 0.7041, 0.343, 0.3417], ["O", 0.2466, 0.3229, 0.314], ["Zr", 0.2507, 0.1516, 0.9259], ["O", 0.6795, 0.8999, 0.8817], ["O", 0.6979, 0.3856, 0.8768], ["O", 0.0263, 0.1458, 0.2626], ["Sr", 0.7806, 0.3499, 0.6633], ["O", 0.2363, 0.5321, 0.8316], ["O", 0.7839, 0.2079, 0.2214], ["O", 0.5077, 0.9771, 0.6886], ["O", 0.9777, 0.6023, 0.1865], ["O", 0.6934, 0.759, 0.224], ["Zr", 0.3331, 0.4734, 0.6823], ["O", 0.4245, 0.1283, 0.9376], ["O", 0.4698, 0.8924, 0.9187], ["Zr", 0.9786, 0.8593, 0.3934], ["O", 0.9449, 0.3677, 0.0632], ["O", 0.4907, 0.4867, 0.9413], ["O", 0.4117, 0.5281, 0.5027], ["O", 0.7953, 0.2377, 0.4708], ["O", 0.1846, 0.4816, 0.5455], ["O", 0.8319, 0.8822, 0.0374], ["Zr", 0.5171, 0.3106, 0.8813], ["Zr", 0.7777, 0.2802, 0.0448], ["Zr", 0.4115, 0.4396, 0.2933], ["Sr", 0.7133, 0.9289, 0.5659], ["O", 0.5139, 0.9527, 0.3908], ["O", 0.0744, 0.7725, 0.6535], ["O", 0.9792, 0.5928, 0.813], ["Zr", 0.6369, 0.8479, 0.0529], ["O", 0.3173, 0.6508, 0.0638], ["Zr", 0.8373, 0.0185, 0.1666], ["Zr", 0.8564, 0.9625, 0.8653], ["O", 0.0942, 0.6881, 0.9925], ["O", 0.3077, 0.3033, 0.6301], ["O", 0.2703, 0.5671, 0.3004], ["O", 0.3019, 0.0502, 0.2567], ["O", 0.659, 0.0034, 0.1478], ["O", 0.6266, 0.1912, 0.9768], ["O", 0.6635, 0.4385, 0.5008], ["Zr", 0.9457, 0.5515, 0.3944], ["Zr", 0.3286, 0.9619, 0.414], ["O", 0.3598, 0.7742, 0.4049], ["O", 0.3005, 0.6739, 0.6565], ["O", 0.3219, 0.3259, 0.8825], ["Sr", 0.494, 0.1385, 0.1871], ["O", 0.7933, 0.5715, 0.9985], ["O", 0.2154, 0.832, 0.1838], ["O", 0.5341, 0.6908, 0.7481], ["O", 0.1404, 0.9365, 0.4253], ["Zr", 0.6904, 0.5827, 0.1642], ["Zr", 0.148, 0.0154, 0.1775], ["O", 0.924, 0.5082, 0.5624], ["O", 0.5293, 0.3035, 0.3373], ["O", 0.089, 0.6877, 0.3766], ["O", 0.9952, 0.9094, 0.2155], ["O", 0.8364, 0.9901, 0.3593], ["Zr", 0.6373, 0.57, 0.8671], ["O", 0.6088, 0.7327, 0.4923], ["Zr", 0.4116, 0.8201, 0.7396], ["O", 0.5263, 0.2047, 0.732], ["Zr", 0.5373, 0.7813, 0.3286], ["O", 0.7347, 0.5768, 0.7038], ["O", 0.6727, 0.3959, 0.1491], ["O", 0.7534, 0.0819, 0.7688], ["O", 0.9486, 0.9822, 0.5455], ["O", 0.1523, 0.4703, 0.0937], ["Zr", 0.3165, 0.4789, 0.0011], ["Zr", 0.0869, 0.3237, 0.1932], ["Zr", 0.3349, 0.8322, 0.036], ["Zr", 0.9344, 0.1396, 0.426], ["O", 0.27, 0.8091, 0.8539], ["Zr", 0.5839, 0.0477, 0.8452], ["O", 0.5316, 0.5813, 0.2673], ["O", 0.1615, 0.1971, 0.0807], ["O", 0.0291, 0.9737, 0.8044], ["O", 0.0202, 0.3777, 0.3595], ["O", 0.6, 0.6719, 0.0172], ["Zr", 0.1047, 0.9684, 0.647], ["O", 0.8782, 0.7273, 0.4763], ["Zr", 0.1445, 0.6867, 0.8068], ["O", 0.7888, 0.5118, 0.3128]]}, "structure_after_r2scan": {"lattice_angstrom": [[11.378, 0.015, -0.108], [0.015, 10.926, 0.221], [-0.108, 0.221, 10.811]], "sites_fractional": [["O", 0.8645, 0.1203, 0.0024], ["Zr", 0.3744, 0.1272, 0.6473], ["O", 0.5069, 0.4587, 0.7248], ["O", 0.3256, 0.1444, 0.474], ["Zr", 0.5792, 0.5687, 0.5757], ["Zr", 0.1542, 0.6589, 0.1794], ["O", 0.0754, 0.1703, 0.5476], ["Zr", 0.8841, 0.6679, 0.6605], ["O", 0.3929, 0.3699, 0.1357], ["O", 0.8344, 0.8289, 0.7226], ["Zr", 0.9635, 0.5518, 0.0058], ["O", 0.2952, 0.9404, 0.6105], ["O", 0.4763, 0.8531, 0.1538], ["O", 0.2306, 0.1064, 0.7563], ["O", 0.2249, 0.9897, 0.0106], ["Zr", 0.1832, 0.3052, 0.4844], ["Zr", 0.2548, 0.6442, 0.4673], ["Zr", 0.7017, 0.335, 0.3503], ["O", 0.237, 0.329, 0.3132], ["Zr", 0.2578, 0.1579, 0.9307], ["O", 0.6779, 0.9016, 0.8769], ["O", 0.6927, 0.3896, 0.8829], ["O", 0.026, 0.1395, 0.2538], ["Sr", 0.7794, 0.3361, 0.6745], ["O", 0.2267, 0.5338, 0.8329], ["O", 0.7944, 0.2077, 0.2299], ["O", 0.5058, 0.9827, 0.6799], ["O", 0.9842, 0.5877, 0.1932], ["O", 0.6902, 0.7547, 0.2283], ["Zr", 0.3282, 0.4707, 0.6911], ["O", 0.4281, 0.1343, 0.9511], ["O", 0.4694, 0.897, 0.9111], ["Zr", 0.9885, 0.8577, 0.3964], ["O", 0.9419, 0.3666, 0.0581], ["O", 0.4883, 0.4909, 0.948], ["O", 0.4097, 0.5221, 0.503], ["O", 0.7917, 0.2208, 0.4813], ["O", 0.1815, 0.4833, 0.5452], ["O", 0.8316, 0.8782, 0.0344], ["Zr", 0.5167, 0.3146, 0.8861], ["Zr", 0.7758, 0.2816, 0.0475], ["Zr", 0.4129, 0.4339, 0.3029], ["Sr", 0.7098, 0.9471, 0.5564], ["O", 0.5162, 0.9586, 0.3874], ["O", 0.074, 0.7829, 0.6503], ["O", 0.9776, 0.5947, 0.8119], ["Zr", 0.6382, 0.8493, 0.0538], ["O", 0.313, 0.6544, 0.0577], ["Zr", 0.8443, 0.013, 0.1621], ["Zr", 0.8514, 0.9631, 0.8581], ["O", 0.0854, 0.6954, 0.9922], ["O", 0.3044, 0.3042, 0.6288], ["O", 0.2762, 0.569, 0.2964], ["O", 0.3097, 0.052, 0.2464], ["O", 0.669, 0.0002, 0.1516], ["O", 0.6309, 0.188, 0.9756], ["O", 0.6606, 0.4304, 0.5079], ["Zr", 0.9486, 0.5441, 0.3986], ["Zr", 0.332, 0.9658, 0.4121], ["O", 0.3677, 0.7772, 0.4085], ["O", 0.3015, 0.6729, 0.6547], ["O", 0.3275, 0.3358, 0.8724], ["Sr", 0.503, 0.13, 0.1909], ["O", 0.7907, 0.5742, 0.0048], ["O", 0.2214, 0.8288, 0.1841], ["O", 0.5331, 0.6947, 0.7446], ["O", 0.1499, 0.9432, 0.3986], ["Zr", 0.6862, 0.5786, 0.171], ["Zr", 0.1502, 0.0109, 0.1841], ["O", 0.9204, 0.4969, 0.5705], ["O", 0.531, 0.2949, 0.3456], ["O", 0.0941, 0.6854, 0.3763], ["O", 0.9982, 0.8992, 0.2109], ["O", 0.8453, 0.9873, 0.3561], ["Zr", 0.6317, 0.5747, 0.8691], ["O", 0.616, 0.7323, 0.4934], ["Zr", 0.4098, 0.8225, 0.7353], ["O", 0.5208, 0.2109, 0.7329], ["Zr", 0.5373, 0.7845, 0.3308], ["O", 0.7305, 0.5776, 0.7039], ["O", 0.6673, 0.3902, 0.1546], ["O", 0.7473, 0.0873, 0.7573], ["O", 0.9586, 0.9813, 0.5392], ["O", 0.1512, 0.471, 0.0878], ["Zr", 0.3161, 0.4811, 0.0037], ["Zr", 0.0847, 0.3214, 0.1899], ["Zr", 0.3359, 0.8384, 0.0345], ["Zr", 0.9354, 0.1437, 0.4198], ["O", 0.27, 0.8118, 0.8504], ["Zr", 0.5818, 0.0518, 0.8414], ["O", 0.5321, 0.5749, 0.276], ["O", 0.1616, 0.2023, 0.0779], ["O", 0.0221, 0.9852, 0.8042], ["O", 0.0143, 0.355, 0.3693], ["O", 0.5983, 0.6731, 0.0207], ["Zr", 0.106, 0.9836, 0.6516], ["O", 0.8872, 0.7173, 0.4694], ["Zr", 0.1412, 0.6932, 0.8061], ["O", 0.7929, 0.503, 0.318]]}, "run_times": ["r²SCAN and HSE06 on the channel in our DFT code, 2 runs (3 to 12 atoms): 17 to 235 s each on 16 vCPUs (AMD EPYC, Intel Xeon).", "melt, quench and vibrations of the glass with PET-MAD, 6 runs (99 atoms): 1,407 to 3,397 s each on 4 vCPUs (AMD EPYC).", "r²SCAN relaxation of the glass in our DFT code, 6 runs (99 atoms): 95 to 653 s each on 16 vCPUs (AMD EPYC, Intel Xeon).", "levels of the glass in our DFT code, once with HSE06 and twice with dielectric-dependent PBE0, 6 runs (99 atoms): 239 to 383 s each on 16 vCPUs (AMD EPYC, Intel Xeon).", "melt and quench of the film with PET-MAD, 16 runs (148 atoms): 1,326 to 3,164 s each on 4 vCPUs (AMD EPYC, Intel Xeon).", "relaxation of the sheet on the film with PET-MAD and D3, 16 runs (184 atoms): 489 to 826 s each on 4 vCPUs (AMD EPYC).", "r²SCAN+rVV10 relaxation of the stack in our DFT code, 16 runs (184 atoms): 128 to 544 s each on 16 vCPUs (AMD EPYC, Intel Xeon)."]}